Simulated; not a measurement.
{"series": "Core levels of the products of the adsorption of AcOH on bixbyite In₂O₃(111)", "what_changes": "how the surface is ended", "about": "These values are gathered from the members' own records, and the series may have further members that aren't given here. A pair of members is compared in the methods that have both. The methods disagree on it if two put it in opposite orders, each by more than any stated margin, and it's otherwise too close to tell if one is within that margin. Signs are counted likewise. A percentage is null where the mean size is within the margin. Agreement between methods doesn't show that they're right.", "quantities": [{"quantity": "O 1s binding energy from the clean face's vacuum level, in eV", "methods_and_checks": ["Plane-wave PAW DFT in VASP 6.6.1, as the difference of total energies with and without a core hole, corrected on a surface for the hole's periodic images. Each functional takes the same structure, which r²SCAN+rVV10 in our DFT code relaxed, mostly from a learned potential's proposal. Each element's binding energies are tied to one measured line, so the functionals' agreement on their size shows little, and it's their changes between members that test them. The runs have a frozen core, and on our test molecules r²SCAN's 2p shifts of Al, Si, P and S were on average 6 to 7% larger than all-electron PySCF's, by up to 0.6 eV, and some metals' were off by as large a share or more. A small shift whose initial- and final-state parts nearly cancel can be off by a larger one. A member with unlike atoms of an element gives the sort that its note names. Unless the quantity names an element, that atom can be of another element from one member to the next, as the one that binds comes first. Outside metals each face has its own zero, its vacuum level, so a change of binding energy between faces includes that of their potentials, and spectra wouldn't show it as it stands. Members can differ in their site and coverage, and their own records have the known errors."], "members": [{"member": "bare bixbyite In₂O₃(111)", "note": "1s of O in C2H3O2, bonded to C, and to In of the surface", "r²SCAN": 537.06, "HSE06": 537.01, "PBEsol": 537.04}, {"member": "hydroxylated bixbyite In₂O₃(111), with 3.4 bridging OH per nm²", "note": "1s of O in C2H3O2, bonded to C, and to In of the surface; the mean of 1 at 536.17 and 1 at 536.38 in r²SCAN", "r²SCAN": 536.27, "HSE06": 536.23, "PBEsol": 536.29}], "agreement": {"margin": 0.1, "all methods": {"on_each_member's_sign": {"agree": 2, "disagree": 0}, "on_each_pair's_order": {"agree": 1, "disagree": 0}}, "HSE06 against r²SCAN": {"on_each_member's_sign": {"agree": 2, "disagree": 0}, "on_each_pair's_order": {"agree": 1, "disagree": 0}, "mean_difference": -0.045, "mean_absolute_difference_as_percent_of_the_mean_size": 0.0, "mean_absolute_difference_in_changes_between_members_as_percent_of_their_mean_size": 1.3}, "PBEsol against r²SCAN": {"on_each_member's_sign": {"agree": 2, "disagree": 0}, "on_each_pair's_order": {"agree": 1, "disagree": 0}, "mean_difference": 0.0, "mean_absolute_difference_as_percent_of_the_mean_size": 0.0, "mean_absolute_difference_in_changes_between_members_as_percent_of_their_mean_size": 5.1}}}, {"quantity": "shift from free AcOH's O bonded to C, in eV", "methods_and_checks": ["Plane-wave PAW DFT in VASP 6.6.1, as the difference of total energies with and without a core hole, corrected on a surface for the hole's periodic images. Each functional takes the same structure, which r²SCAN+rVV10 in our DFT code relaxed, mostly from a learned potential's proposal. Each element's binding energies are tied to one measured line, so the functionals' agreement on their size shows little, and it's their changes between members that test them. The runs have a frozen core, and on our test molecules r²SCAN's 2p shifts of Al, Si, P and S were on average 6 to 7% larger than all-electron PySCF's, by up to 0.6 eV, and some metals' were off by as large a share or more. A small shift whose initial- and final-state parts nearly cancel can be off by a larger one. A member with unlike atoms of an element gives the sort that its note names. Unless the quantity names an element, that atom can be of another element from one member to the next, as the one that binds comes first. Outside metals each face has its own zero, its vacuum level, so a change of binding energy between faces includes that of their potentials, and spectra wouldn't show it as it stands. Members can differ in their site and coverage, and their own records have the known errors."], "members": [{"member": "bare bixbyite In₂O₃(111)", "note": "1s of O in C2H3O2, bonded to C, and to In of the surface; counted from free AcOH's O bonded to C", "r²SCAN": -1.13, "HSE06": -1.19, "PBEsol": -1.22}, {"member": "hydroxylated bixbyite In₂O₃(111), with 3.4 bridging OH per nm²", "note": "1s of O in C2H3O2, bonded to C, and to In of the surface; the mean of 1 at -2.02 and 1 at -1.80 in r²SCAN; counted from free AcOH's O bonded to C", "r²SCAN": -1.91, "HSE06": -1.97, "PBEsol": -1.97}], "agreement": {"margin": 0.1, "all methods": {"on_each_member's_sign": {"agree": 2, "disagree": 0}, "on_each_pair's_order": {"agree": 1, "disagree": 0}}, "HSE06 against r²SCAN": {"on_each_member's_sign": {"agree": 2, "disagree": 0}, "on_each_pair's_order": {"agree": 1, "disagree": 0}, "mean_difference": -0.06, "mean_absolute_difference_as_percent_of_the_mean_size": 3.9, "mean_absolute_difference_in_changes_between_members_as_percent_of_their_mean_size": 0.0}, "PBEsol against r²SCAN": {"on_each_member's_sign": {"agree": 2, "disagree": 0}, "on_each_pair's_order": {"agree": 1, "disagree": 0}, "mean_difference": -0.075, "mean_absolute_difference_as_percent_of_the_mean_size": 4.9, "mean_absolute_difference_in_changes_between_members_as_percent_of_their_mean_size": 3.8}}}, {"quantity": "C 1s binding energy from the clean face's vacuum level, in eV", "methods_and_checks": ["Plane-wave PAW DFT in VASP 6.6.1, as the difference of total energies with and without a core hole, corrected on a surface for the hole's periodic images. Each functional takes the same structure, which r²SCAN+rVV10 in our DFT code relaxed, mostly from a learned potential's proposal. Each element's binding energies are tied to one measured line, so the functionals' agreement on their size shows little, and it's their changes between members that test them. The runs have a frozen core, and on our test molecules r²SCAN's 2p shifts of Al, Si, P and S were on average 6 to 7% larger than all-electron PySCF's, by up to 0.6 eV, and some metals' were off by as large a share or more. A small shift whose initial- and final-state parts nearly cancel can be off by a larger one. A member with unlike atoms of an element gives the sort that its note names. Unless the quantity names an element, that atom can be of another element from one member to the next, as the one that binds comes first. Outside metals each face has its own zero, its vacuum level, so a change of binding energy between faces includes that of their potentials, and spectra wouldn't show it as it stands. Members can differ in their site and coverage, and their own records have the known errors."], "members": [{"member": "bare bixbyite In₂O₃(111)", "note": "1s of C in C2H3O2, bonded to 2 O and C; its own record has a doubt. Its energy was slow to settle, probably as electrons drifted into a level that the hole pulls down, so every functional's value may include some or all of that transfer.", "r²SCAN": 293.91, "HSE06": 294.2, "PBEsol": 293.71}, {"member": "hydroxylated bixbyite In₂O₃(111), with 3.4 bridging OH per nm²", "note": "1s of C in C2H3O2, bonded to 2 O and C; its own record has a doubt. Its energy was slow to settle, probably as electrons drifted into a level that the hole pulls down, so every functional's value may include some or all of that transfer.", "r²SCAN": 293.05, "HSE06": 293.35, "PBEsol": 292.87}], "agreement": {"margin": 0.1, "all methods": {"on_each_member's_sign": {"agree": 2, "disagree": 0}, "on_each_pair's_order": {"agree": 1, "disagree": 0}}, "HSE06 against r²SCAN": {"on_each_member's_sign": {"agree": 2, "disagree": 0}, "on_each_pair's_order": {"agree": 1, "disagree": 0}, "mean_difference": 0.295, "mean_absolute_difference_as_percent_of_the_mean_size": 0.1, "mean_absolute_difference_in_changes_between_members_as_percent_of_their_mean_size": 1.2}, "PBEsol against r²SCAN": {"on_each_member's_sign": {"agree": 2, "disagree": 0}, "on_each_pair's_order": {"agree": 1, "disagree": 0}, "mean_difference": -0.19, "mean_absolute_difference_as_percent_of_the_mean_size": 0.1, "mean_absolute_difference_in_changes_between_members_as_percent_of_their_mean_size": 2.3}}}, {"quantity": "shift from free AcOH's C bonded to 2 O and C, in eV", "methods_and_checks": ["Plane-wave PAW DFT in VASP 6.6.1, as the difference of total energies with and without a core hole, corrected on a surface for the hole's periodic images. Each functional takes the same structure, which r²SCAN+rVV10 in our DFT code relaxed, mostly from a learned potential's proposal. Each element's binding energies are tied to one measured line, so the functionals' agreement on their size shows little, and it's their changes between members that test them. The runs have a frozen core, and on our test molecules r²SCAN's 2p shifts of Al, Si, P and S were on average 6 to 7% larger than all-electron PySCF's, by up to 0.6 eV, and some metals' were off by as large a share or more. A small shift whose initial- and final-state parts nearly cancel can be off by a larger one. A member with unlike atoms of an element gives the sort that its note names. Unless the quantity names an element, that atom can be of another element from one member to the next, as the one that binds comes first. Outside metals each face has its own zero, its vacuum level, so a change of binding energy between faces includes that of their potentials, and spectra wouldn't show it as it stands. Members can differ in their site and coverage, and their own records have the known errors."], "members": [{"member": "bare bixbyite In₂O₃(111)", "note": "1s of C in C2H3O2, bonded to 2 O and C; counted from free AcOH's C bonded to 2 O and C; its own record has a doubt. Its energy was slow to settle, probably as electrons drifted into a level that the hole pulls down, so every functional's value may include some or all of that transfer.", "r²SCAN": -1.35, "HSE06": -1.27, "PBEsol": -1.45}, {"member": "hydroxylated bixbyite In₂O₃(111), with 3.4 bridging OH per nm²", "note": "1s of C in C2H3O2, bonded to 2 O and C; counted from free AcOH's C bonded to 2 O and C; its own record has a doubt. Its energy was slow to settle, probably as electrons drifted into a level that the hole pulls down, so every functional's value may include some or all of that transfer.", "r²SCAN": -2.21, "HSE06": -2.13, "PBEsol": -2.29}], "agreement": {"margin": 0.1, "all methods": {"on_each_member's_sign": {"agree": 2, "disagree": 0}, "on_each_pair's_order": {"agree": 1, "disagree": 0}}, "HSE06 against r²SCAN": {"on_each_member's_sign": {"agree": 2, "disagree": 0}, "on_each_pair's_order": {"agree": 1, "disagree": 0}, "mean_difference": 0.08, "mean_absolute_difference_as_percent_of_the_mean_size": 4.5, "mean_absolute_difference_in_changes_between_members_as_percent_of_their_mean_size": 0.0}, "PBEsol against r²SCAN": {"on_each_member's_sign": {"agree": 2, "disagree": 0}, "on_each_pair's_order": {"agree": 1, "disagree": 0}, "mean_difference": -0.09, "mean_absolute_difference_as_percent_of_the_mean_size": 5.1, "mean_absolute_difference_in_changes_between_members_as_percent_of_their_mean_size": 2.3}}}, {"quantity": "shift from free AcOH's C bonded to 3 H and C, in eV", "methods_and_checks": ["Plane-wave PAW DFT in VASP 6.6.1, as the difference of total energies with and without a core hole, corrected on a surface for the hole's periodic images. Each functional takes the same structure, which r²SCAN+rVV10 in our DFT code relaxed, mostly from a learned potential's proposal. Each element's binding energies are tied to one measured line, so the functionals' agreement on their size shows little, and it's their changes between members that test them. The runs have a frozen core, and on our test molecules r²SCAN's 2p shifts of Al, Si, P and S were on average 6 to 7% larger than all-electron PySCF's, by up to 0.6 eV, and some metals' were off by as large a share or more. A small shift whose initial- and final-state parts nearly cancel can be off by a larger one. A member with unlike atoms of an element gives the sort that its note names. Unless the quantity names an element, that atom can be of another element from one member to the next, as the one that binds comes first. Outside metals each face has its own zero, its vacuum level, so a change of binding energy between faces includes that of their potentials, and spectra wouldn't show it as it stands. Members can differ in their site and coverage, and their own records have the known errors."], "members": [{"member": "bare bixbyite In₂O₃(111)", "note": "1s of C in C2H3O2, bonded to 3 H and C; counted from free AcOH's C bonded to 3 H and C", "r²SCAN": -0.84, "HSE06": -0.83, "PBEsol": -0.89}, {"member": "hydroxylated bixbyite In₂O₃(111), with 3.4 bridging OH per nm²", "note": "1s of C in C2H3O2, bonded to 3 H and C; counted from free AcOH's C bonded to 3 H and C", "r²SCAN": -1.57, "HSE06": -1.56, "PBEsol": -1.6}], "agreement": {"margin": 0.1, "all methods": {"on_each_member's_sign": {"agree": 2, "disagree": 0}, "on_each_pair's_order": {"agree": 1, "disagree": 0}}, "HSE06 against r²SCAN": {"on_each_member's_sign": {"agree": 2, "disagree": 0}, "on_each_pair's_order": {"agree": 1, "disagree": 0}, "mean_difference": 0.01, "mean_absolute_difference_as_percent_of_the_mean_size": 0.8, "mean_absolute_difference_in_changes_between_members_as_percent_of_their_mean_size": 0.0}, "PBEsol against r²SCAN": {"on_each_member's_sign": {"agree": 2, "disagree": 0}, "on_each_pair's_order": {"agree": 1, "disagree": 0}, "mean_difference": -0.04, "mean_absolute_difference_as_percent_of_the_mean_size": 3.3, "mean_absolute_difference_in_changes_between_members_as_percent_of_their_mean_size": 2.7}}}, {"quantity": "shift from the substrate's own line, of a surface atom that the species has changed, in eV", "methods_and_checks": ["Plane-wave PAW DFT in VASP 6.6.1, as the difference of total energies with and without a core hole, corrected on a surface for the hole's periodic images. Each functional takes the same structure, which r²SCAN+rVV10 in our DFT code relaxed, mostly from a learned potential's proposal. Each element's binding energies are tied to one measured line, so the functionals' agreement on their size shows little, and it's their changes between members that test them. The runs have a frozen core, and on our test molecules r²SCAN's 2p shifts of Al, Si, P and S were on average 6 to 7% larger than all-electron PySCF's, by up to 0.6 eV, and some metals' were off by as large a share or more. A small shift whose initial- and final-state parts nearly cancel can be off by a larger one. A member with unlike atoms of an element gives the sort that its note names. Unless the quantity names an element, that atom can be of another element from one member to the next, as the one that binds comes first. Outside metals each face has its own zero, its vacuum level, so a change of binding energy between faces includes that of their potentials, and spectra wouldn't show it as it stands. Members can differ in their site and coverage, and their own records have the known errors."], "members": [{"member": "bare bixbyite In₂O₃(111)", "note": "3d5/2 of surface In bonded to 5 O, and to O of the species", "r²SCAN": 0.18, "HSE06": 0.18, "PBEsol": 0.17}, {"member": "hydroxylated bixbyite In₂O₃(111), with 3.4 bridging OH per nm²", "note": "3d5/2 of surface In bonded to 5 O, and to O of the species", "r²SCAN": 0.35, "HSE06": 0.35, "PBEsol": 0.32}], "agreement": {"margin": 0.1, "all methods": {"on_each_member's_sign": {"agree": 2, "disagree": 0}, "on_each_pair's_order": {"agree": 1, "disagree": 0}}, "HSE06 against r²SCAN": {"on_each_member's_sign": {"agree": 2, "disagree": 0}, "on_each_pair's_order": {"agree": 1, "disagree": 0}, "mean_difference": 0.0, "mean_absolute_difference_as_percent_of_the_mean_size": 0.0, "mean_absolute_difference_in_changes_between_members_as_percent_of_their_mean_size": 0.0}, "PBEsol against r²SCAN": {"on_each_member's_sign": {"agree": 2, "disagree": 0}, "on_each_pair's_order": {"agree": 1, "disagree": 0}, "mean_difference": -0.02, "mean_absolute_difference_as_percent_of_the_mean_size": 7.5, "mean_absolute_difference_in_changes_between_members_as_percent_of_their_mean_size": 11.8}}}]}